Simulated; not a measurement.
{"formula": "MnRhPdSn", "space_group": "I-4m2", "property": "electric field gradients and quadrupole couplings", "method": {"name": "r²SCAN", "program": "our DFT code", "known_error": "In our tests on 74 crystals, none a known magnet or with a U, 83 quadrupole couplings lay typically 10% from the measured ones, but small ones can be far off, and in four salts with nearly degenerate d orbitals Fe's Mössbauer splittings were mostly 1.6 to 3 times too large."}, "notes": ["The gradients are for atoms at rest. Vzz is the tensor's principal value of largest size. A coupling is the size of eQVzz/h, for the isotope's tabulated quadrupole moment Q (Stone, IAEA, INDC(NDS)-0833, 2021).", "Spin–orbit coupling is left out, which can move the gradients at and beside Sn. In our tests it moved some heavy elements' by next to nothing, and Bi's in Bi₂Se₃ by over half.", "The gradient at Pd is what is left of large parts that cancel. In our repeats of gradients over 0.3 × 10²¹ V/m² that passed our other checks, our DFT code's and VASP's sizes differed by over a quarter at 3 of 36 sites of Pd and 12 of 55 of Pt.", "The gradients are those of the magnetic state, whose order, uneven filling of the orbitals or slight distortion can give a site a gradient or an asymmetry that the structure's symmetry forbids. Where it makes a site's atoms differ, the largest is given. An NQR line leaves out the hyperfine field of that order, which would split it.", "The remaining notes are on the crystal's structure and ground state.", "r²SCAN can give a metal moments that are too large, or that the real one lacks, and can choose the wrong order."], "caution": "Some of these results are doubtful; see the notes after them.", "values": {"sites": {"Mn": {"Vzz_1e21_V_per_m2": 0.43, "asymmetry": 0.0, "Vzz_axis": "along c (towards a neighbouring Sn)", "isotope": "55Mn", "quadrupole_coupling_size_MHz": 3.43, "highest_NQR_line_MHz": 1.03}, "Rh": {"Vzz_1e21_V_per_m2": -0.36, "asymmetry": 0.47}, "Pd": {"Vzz_1e21_V_per_m2": -1.84, "asymmetry": 0.44, "isotope": "105Pd", "quadrupole_coupling_size_MHz": 29.4, "highest_NQR_line_MHz": 8.52}, "Sn": {"Vzz_1e21_V_per_m2": 1.23, "asymmetry": 0.0}}}, "structure": {"cell": {"a": 4.598, "c": 5.972}, "sites": [["Mn", "2a", 0, 0, 0], ["Rh", "2c", 0, 0.5, 0.25], ["Pd", "2d", 0, 0.5, 0.75], ["Sn", "2b", 0, 0, 0.5]], "relaxed_in": "r²SCAN", "starting_structure": "a calculated one from the Alexandria database"}, "ground_state": {"method": "r²SCAN", "program": "our DFT code", "energy_above_hull_meV_per_atom": 43, "magnetic_order": "antiferromagnetic", "kind_of_order_is_decided_in_this_method": false}, "notes_on_the_results": {"notes": ["By Löwdin's projections, Mn's d orbitals hold 5.46 electrons, and dxy + dx²−y² − (dxz + dyz)/2 − dz² is 0.00, with z along the axis of Vzz. These counts move charge from anions to cations, so they compare only between sites with like neighbours, and to about 0.03 electron. A positive imbalance makes Vzz more positive, but uneven p orbitals, which aren't counted, often outweigh it.", "At Rh, Pd and Sn, a coarser mesh of k-points may change the gradient by up to a quarter, or by 0.04 × 10²¹ V/m² where it is small.", "The remaining notes are on the crystal's structure and ground state.", "The crystal's relaxation began in space group F-43m with 4 atoms in the primitive cell, and didn't keep that symmetry.", "The magnetic order is undecided, since the lowest states are too close to rank with confidence.", "Against the structure on which the magnetic orders were first compared, the lowest one's relaxation strains the crystal by up to 5.7%."]}, "run_times": {"this_property": ["Our DFT code, r²SCAN single point with electric field gradients, 2 runs (16 atoms, spin-polarised): 32 s (432 k-points) and 47 s (800 k-points) on 16 vCPUs (AMD EPYC).", "Our DFT code, r²SCAN single point (16 atoms, 864 k-points, spin-polarised): 71 s on 16 vCPUs (AMD EPYC).", "Together these used 40 vCPU-minutes."]}}